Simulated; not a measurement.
{"formula": "Ag2GeS3", "space_group": "Cc", "property": "surface energy and band edges", "of": {"face": "(0 2 1)", "terminations": ["AgS, with Ag at 0.46 Å beneath it as cut", "Ag, with S at 0.24 Å beneath it as cut"]}, "method": {"name": "r²SCAN on a slab", "program": "dft"}, "notes": ["The cut breaks 10.0 Ag–S (2.51 to 2.61 Å) and 1.7 Ge–S (2.34 Å) bonds per nm², for the two new faces together.", "The slab's two sides differ, so its energy and stress are their means, and any pair of numbers is in the order of the terminations.", "The slab is bare and stoichiometric. A learned potential (PET-OMat) chose its cut.", "The remaining notes are on the crystal's structure and ground state.", "r²SCAN puts Cu's and Ag's filled d levels too high, so such a compound's gap is typically 0.6 to 1.1 eV too narrow, and can close."], "caution": "Some of these results are doubtful; see the notes after them.", "structure": {"cell": {"a": 6.739, "b": 12.371, "c": 6.639, "beta": 105.44}, "sites": [["Ag", "4a", 0, 0.0971, 0], ["Ag", "4a", 0.0213, 0.2593, 0.5112], ["Ge", "4a", 0.4751, 0.0804, 0.4801], ["S", "4a", 0.1058, 0.4334, 0.3427], ["S", "4a", 0.1252, 0.2753, 0.9027], ["S", "4a", 0.1406, 0.0812, 0.3997]], "relaxed_in": "r²SCAN", "starting_structure": "a calculated one from the Open Quantum Materials Database", "slab": {"atoms": 60, "thickness_A": 22.2, "surface_cell": {"a": 6.74, "b": 9.04, "gamma": 100.2}}}, "values": {"mean_surface_energy_J_per_m2": null, "ionisation_energy_eV": null, "electron_affinity_eV": null}, "ground_state": {"method": "r²SCAN", "program": "dft", "energy_above_hull_meV_per_atom": 7, "magnetic_order": "none"}, "notes_on_the_results": {"notes": ["As cut, the slab has an electric field inside, from a polar cut or from charge that passes between its sides, and it wasn't relaxed. Another termination of this face needn't have one. Such a field tilts a slab's levels, and makes its energy depend on its thickness. So its figures are unreliable, and none is given as a value.", "The remaining notes are on the crystal's structure and ground state.", "Started from a learned potential's guess instead, DFT relaxes the crystal into another form, with space group Cc and 21.77 Å³ per atom, which is 7 meV per atom lower.", "The crystal lies 7 meV per atom above another structure of this formula, one from our own calculations in space group Cc too but with its atoms arranged differently."], "on_the_method": {"known_error": "None applies, since it gives no value."}}, "run_times": {"this_property": ["The learned potential PET-OMat, first guess at the structure, which DFT may not use (12 atoms): 8 s on 4 vCPUs (AMD EPYC).", "The learned potential PET-OMat, screening and relaxations of candidate slabs, 5 runs (at most 128 atoms): from 57 s (1 face) to 6.2 min (14 faces) on 16 vCPUs (AMD EPYC), summing to 13 min.", "r²SCAN single point, 25 runs: from 19 s (24 atoms, 25 k-points, cell with vacuum) to 8.7 min (120 atoms, 30 k-points, cell with vacuum) on 16 vCPUs (AMD EPYC), summing to 43 min.", "r²SCAN single point, 7 runs: from 20 s (24 atoms, 9 k-points, cell with vacuum) to 48 s (12 atoms, 160 k-points) on 4 vCPUs (AMD EPYC), summing to 3.8 min.", "r²SCAN relaxation in a fixed cell, 4 runs (16 k-points, cell with vacuum): from 30 s (24 atoms, 7 steps) to 58 s (36 atoms, 8 steps) on 16 vCPUs (AMD EPYC), summing to 2.6 min.", "r²SCAN single point with band energies, 2 runs (36 atoms, 25 k-points, bands at 20 k-points, cell with vacuum): 53 to 54 s each on 16 vCPUs (AMD EPYC).", "r²SCAN single point with band energies, 2 runs (12 atoms, bands at 1 k-point): 16 s (4×4×4 k-mesh) and 17 s (80 k-points) on 4 vCPUs (AMD EPYC).", "HSE06 single point with band energies (12 atoms, 4×4×4 k-mesh, bands at 1 k-point): 32 s on 16 vCPUs (AMD EPYC).", "HSE06 single point, 2 runs (24 atoms, 9 k-points, cell with vacuum): 59 s to 1.9 min each on 16 vCPUs.", "Together these used 17 vCPU-hours.", "These runs were for 10 cuts of its faces together."]}}